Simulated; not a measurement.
{"film": "amorphous In–Zn oxide (In:Zn = 2:1)", "defect": "an oxygen vacancy", "method": "Plane-wave PAW DFT in VASP 6.6.1, with the potentials In_d, Ga_d_GW, Zn, O and H, at 450 eV, in a periodic amorphous cell of about 72 metal atoms, made self-consistent at the one k-point (¼, ¼, ¼). Each run begins with a rough one in PBEsol, which in a charged cell gives a BRMIX warning, as it starts from neutral atoms. Every run is a single point at a structure that r²SCAN relaxed in our DFT code, in a cell that a learned potential had quenched. A defect's structure is a minimum from a search about one site. It needn't be the lowest there, nor its charge the stable one. The cell has one defect for about 100 O, and a uniform background cancels any charge. Its O are matched to the perfect film's by the least movement, which also names any vacant site, and a distance from the defect is from the nearest of that site and its H. r²SCAN and LAK are meta-GGAs, and HSE06 is a screened hybrid. A quadrupole coupling, as NMR sees it, is C_Q = eQV_zz/h, where V_zz is the largest principal value in size of the electric field gradient at the nucleus, with the atoms at rest and no spin. η is that tensor's asymmetry, from 0 to 1, and near 1 the sign of C_Q means little. Q is 2.85783 for ²H, −25.58 for ¹⁷O, 772 for ¹¹⁵In, 107 for ⁷¹Ga and 122 for ⁶⁷Zn, in mb (Pyykkö, Mol. Phys. 116, 1328, 2018), the last good to 8%. The cores are frozen, so their polarisation is left out. The atoms described are any H, any hydroxyl's O, the nearest metal to any H on metal and, where electrons are trapped, the nearby metal or pair of metals whose spheres gain most s electrons in r²SCAN. Beside an H, those must also match the metals that hold the electrons in our DFT code. If that leaves no O or no metal, the most changed one is added, which is that within 4 Å whose 1s level the defect moves most, up or down. In, Ga and Zn count as bonded to O within 2.65, 2.35 and 2.5 Å, and to H within 2.45, 2.2 and 2.25, and H to O within 1.3.", "film's_making": "The film is modelled by 8 cubic, periodic and stoichiometric cells of 168 atoms, with no surface and no hydrogen of their own. A learned potential cooled each from a melt, at 30 K/ps from 1,900 to 700 K, at no pressure. Most compositions were cooled more slowly, but those like this one then tend to crystallise. r²SCAN relaxed the cells to zero pressure, though a cube keeps a shear stress of about 1 GPa, and aged them: it put a vacancy (neutral, and +2) or a proton at each O, or a hydride beside each metal atom, relaxed, undid that and relaxed again, and kept any form that was over 0.04 eV lower with no O–O or metal–metal bond. A wider search can still find lower ones. A sputtered or ALD film isn't made so, and its structure may differ.", "known_errors": "Against PySCF's r²SCAN with all electrons in 11 small molecules, the gradients at In, Ga and Zn were on average 10 to 12% too small with the usual potentials, and 2 to 4% with semicore ones, which free the next s and p shells. With either they were about 4% too small at O, and 3% too large at H. In four cells of amorphous InGaZnO₄, semicore potentials raised In's by 10%, Ga's by 9% and Zn's by 4%. No value here is corrected for that. In five defects' cells with the usual potentials, a cutoff of 600 eV or four k-points moved an element's in r²SCAN by under 1% on average. No larger cell was tried, and no second code has repeated a film.", "lab_check": "Against seven measured couplings of Zn, Ga and O in crystalline oxides and hydroxides, r²SCAN's median miss was 20%, which misses our bar of 15%, LAK's 20% and HSE06's 18%. r²SCAN's were 20 to 26% too small at three Ga, 43% at the one Zn, and up to 17% too large at three O. With semicore potentials, which we tried afterwards, its median miss was 18%. We found none at In or H, or in a film.", "series": "Quadrupole couplings: oxygen vacancies in amorphous In–Zn oxide (In:Zn = 2:1)", "cell": {"name": "cell 1, site 108", "atoms_with_no_defect": "In48 Zn24 O96", "side_Å": 13.05, "film's_density_g/cm³": 6.48}, "charge": "+2", "metals_about_the_vacant_site_in_the_perfect_film": "InZn3", "atoms_within_4_Å_of_the_defect_or_described_below,_by_their_numbers_in_this_cell,_xyz_in_Å": "the vacant site: 0.00 0.00 0.00; O 164: 0.99 -1.59 0.04; Zn 66: -0.76 -1.62 0.88; Zn 56: 1.36 -0.27 -1.43; Zn 65: 0.76 0.93 1.93; O 97: -0.53 -0.32 2.41; O 120: -2.22 -1.05 -0.47; In 34: -2.48 0.95 -0.09; O 115: -0.46 -0.84 -2.80; O 143: 3.12 0.41 -0.29; O 103: -1.56 2.72 0.48; O 125: 1.29 1.48 -2.59; O 149: 1.60 2.46 1.42; In 30: 2.95 -1.19 1.01; O 96: -1.97 1.71 -2.20; O 160: 2.14 -0.28 2.65; Zn 70: -0.58 1.01 -3.40; O 166: -3.24 0.88 1.92; O 150: -2.09 -2.80 1.71; Zn 68: 0.23 3.77 1.02; O 118: 2.52 -1.19 -2.77; In 31: -2.50 -1.41 -2.70; Zn 71: -1.31 3.45 -1.42", "nuclei": [{"nucleus": "¹⁷O of atom 120", "is": "the most changed O within 4 Å", "neighbours_(and_how_many_O_each_metal_has)": "Zn at 2.05 Å (4 O), In at 2.05 Å (5 O), Zn at 2.07 Å (4 O), In at 2.28 Å (5 O)", "from_the_defect_Å": 2.5, "in_the_perfect_film": "Zn at 1.97 Å (4 O), In at 2.05 Å (6 O), In at 2.15 Å (5 O), Zn at 2.30 Å (5 O)", "moved_from_there_Å": 0.65, "in_the_perfect_film_in_r²SCAN": {"C_Q_MHz": 3.43, "η": 0.32}, "C_Q_MHz": {"r²SCAN": 2.34, "LAK": -2.24, "HSE06": 2.5}, "η": {"r²SCAN": 0.97, "LAK": 0.96, "HSE06": 0.97}}, {"nucleus": "⁶⁷Zn of atom 65", "is": "the most changed metal within 4 Å", "neighbours": "O at 1.81, 1.86 and 1.98 Å; nearest metal Zn at 2.86 Å", "from_the_defect_Å": 2.28, "in_the_perfect_film": "O at 1.88, 1.97, 2.01 and 2.03 Å; nearest metal Zn at 2.84 Å", "moved_from_there_Å": 0.26, "in_the_perfect_film_in_r²SCAN": {"C_Q_MHz": 30.6, "η": 0.83}, "C_Q_MHz": {"r²SCAN": 50.8, "LAK": 51.2, "HSE06": 52.2}, "η": {"r²SCAN": 0.76, "LAK": 0.74, "HSE06": 0.84}}], "other_atoms_within_4_Å": {"columns": "the atom (and its neighbours), its distance from the defect in Å, C_Q in MHz in the perfect film in r²SCAN, the same here in r²SCAN, LAK and HSE06, and η here in r²SCAN", "rows": ["O 164 (In2Zn2) 1.87 -0.80 2.27 2.21 2.30 0.52", "Zn 66 (4 O) 1.99 17.0 -21.5 -21.9 -22.5 0.84", "Zn 56 (5 O, was 4 O) 2.00 -21.4 -14.8 -15.1 -15.6 0.23", "O 97 (InZn3) 2.49 -0.86 2.52 2.42 2.56 0.64", "In 34 (5 O, was 6 O) 2.66 -290 -236 -234 -252 0.55", "O 115 (In2Zn2, was In2Zn) 2.96 4.51 2.55 2.31 2.74 0.78", "O 143 (In2Zn2) 3.16 1.73 0.90 0.86 0.93 0.61", "O 103 (In2Zn2) 3.17 2.71 3.12 2.91 3.30 0.17", "O 125 (InZn3, was In2Zn3) 3.25 -1.25 -0.92 -0.88 -0.94 0.62", "O 149 (InZn2) 3.26 4.15 4.20 3.79 4.45 0.63", "In 30 (5 O) 3.34 -212 195 193 205 0.65", "O 96 (In2Zn2) 3.41 -0.83 -0.85 -0.76 -0.94 0.24", "O 160 (In2Zn2) 3.42 -2.14 1.63 1.46 1.81 0.91", "Zn 70 (4 O) 3.59 21.1 18.5 19.0 19.0 0.69", "O 166 (In3) 3.87 3.94 3.69 3.37 3.86 0.67", "O 150 (InZn3) 3.89 -1.54 -1.10 -1.02 -1.17 0.68", "Zn 68 (5 O) 3.92 -5.5 8.1 8.2 8.3 0.45", "O 118 (In3Zn) 3.93 -2.91 -2.94 -2.81 -3.03 0.28", "In 31 (5 O) 3.94 232 -269 -267 -287 0.41", "Zn 71 (4 O) 3.96 -21.4 -22.1 -22.5 -23.2 0.33"]}, "run_times": ["r²SCAN ground state, with core levels and field gradients, in VASP, 2 runs (167 to 168 atoms): 677 to 1,204 s each on 16 vCPUs (AMD EPYC, Intel Xeon).", "LAK ground state, with core levels and field gradients, in VASP (167 atoms): 1,004 s on 16 vCPUs (AMD EPYC).", "HSE06 ground state, with core levels and field gradients, in VASP (167 atoms): 3,984 s on 16 vCPUs (Intel Xeon)."]}